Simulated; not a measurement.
{"property": "hyperfine couplings of a paramagnetic defect, as ESR and ENDOR would see them", "host": "rock-salt MgO", "formula": "MgO", "defect": "Co on a site of Mg", "symbol": "Co_Mg", "charge": 0, "spin_S": "3/2", "method": "Every coupling is calculated by DFT, and not measured, in the plane-wave PAW program VASP 6.6.1 (a patched build), with the tensors as in Szász, Hornos, Marsman and Gali (Phys. Rev. B 88, 075202). Each is under its method's name: the screened hybrid HSE06; DD-PBE0, an unscreened hybrid with a share of 1/ε∞ = 0.333 of exact exchange (with ε∞ from r²SCAN in our DFT code); the meta-GGA r²SCAN; or the GGA PBEsol. With less exact exchange a trapped carrier tends to spread further. The cell has 160 sites, on r²SCAN's lattice from our DFT code, with the Γ point alone, a cutoff of 405 eV and the PAW files Co_pv, Mg_pv and O. The starting structure and the spin came from an earlier search over sites, shapes and spins, in r²SCAN and HSE06 in our DFT code. HSE06 relaxed it at that spin, aiming at forces under 0.05 eV/Å. Each method was then made self-consistent at that one structure and spin, from HSE06's orbitals. The contact term includes VASP's perturbative term for the core's polarisation at Co and O, which VASP finds with a GGA's potential in every method. It leaves out the frozen core's polarisation at Mg. No zero-field splitting is given, since this method can't give one for spins on heavier atoms or on separate anions. The calculation is scalar-relativistic, with no spin–orbit coupling, and so has no g shift and no orbital term. It has no vibrations either. Nuclear spins, moments and abundances are from EasySpin's table, after Stone (IAEA INDC(NDS)-0658 and 0650).", "lab_check": "For transition-metal guests' own nuclei, the method missed its check against 28 measured couplings: HSE06's median error in a coupling's size was 39%, with 8 within 30%. DD-PBE0's was 39%, r²SCAN's 51% and PBEsol's 48%. Even the 16 d³ and d⁵ ions of V to Fe, which have little orbital moment, were all too small in size in HSE06, by 30 to 57%. The 5 d⁷ and d⁸ ions of Co, Ni and Cu, whose orbital term is left out, were all too large, by 15 to 216%. For nuclei other than transition-metal guests' own, the method passed its check against 73 measured couplings of 45 centres: HSE06's median error in a coupling's size was 7%, with 65 within 30%. DD-PBE0's was 7%, r²SCAN's 10% and PBEsol's 19%. HSE06's median error in 16 measured quadrupole couplings' sizes was 8%, and 58 of 71 centres had the point group of their source's model. Signs weren't checked, and many of the measured values were read from abstracts or from others' tables. Another 8 measured centres have no finished calculation.", "known_error": "In tests in HSE06 on a few centres, the largest coupling of the atom with the most spin changed by up to 7% in a cell twice as large (5 centres, in SiC, AlN, Si₃N₄ and HfO₂), by up to 3% with a higher cutoff and finer grids (9 centres), and by under 1% when relaxed further (10). In the first two of those tests, weaker couplings changed by up to 11% and 6%. All of those were at the Γ point. For five more centres in smaller cells of InGaZnO₄, In₂O₃ and ZnO, three of them at a mean-value point, the higher cutoff and finer grids changed none by over 4%. In narrower gaps the spin reaches further, and the errors are larger: for Se⁺ in Si, in PBEsol, 512 sites on a mesh changed the nearest Si's coupling by about 20%, and a weaker one by over a factor of two. Each PAW file was tested on a few small radicals or free ions, against all-electron X2C in PySCF in the same functional, with the coupling's operator by our own code. Each isotope below has VASP's error in a for the worst test with s-like spin, and for the worst with pure p or d spin, whose a comes from polarisation alone, where there was such a test. Those errors are percentages of the all-electron HSE06 value, and a positive one lies on the side away from zero. With p or d spin, much of r²SCAN's and PBEsol's difference from HSE06 in a is this error in the core's treatment, so b and the atoms' spins compare the functionals more fairly. The field gradients weren't tested in that way. Quadrupole couplings of B, Zn, Ga, Ge and In may be somewhat off. Searching 47 defects again, with three times the random moves, found a state that was over 0.1 eV lower at 5 of their 154 stable charges (3%), all in oxides.", "definitions": "Couplings are for H = S·A·I, with the state's whole spin S, and include the sign of the isotope's magnetic moment. The isotropic part a is the contact term. The axial part b is half of the dipolar principal value of largest size, so an axial tensor has a + 2b along its axis and a − b across it. At g = 2, 28.0 MHz splits a line by 1 mT. Vzz is the electric field gradient's principal value of largest size, and η is |Vxx − Vyy|/|Vzz|. In the methods other than HSE06, b and Vzz are from the principal values whose axes lie nearest to HSE06's. An atom's spin is the net spin, in electrons, of all the space that is nearer to it than to any other atom, so a vacancy's is shared among its neighbours. The parts by angular momentum are those within its PAW sphere, which misses much of a diffuse orbital and can take in some of a neighbour's. Places are in Å from the defect's middle. They and the axes are in the Cartesian frame of the primitive cell below. A small v is a vacancy.", "notes": ["In PBEsol the spin has clearly less symmetry than the point group given, so the values there are means over unlike nuclei or directions.", "In PBEsol the spin on its main atom has another shape than in HSE06, so the electronic state there is probably another one.", "Spin lies in the d shell of Co. Except in high-spin d⁵ and octahedral d³, the missing orbital term can change its couplings by up to a factor of three, or even their sign."], "structure_in_HSE06": {"in_words": "One Co lies on a 6-fold site of Mg, with 6 O at 2.12 to 2.13 Å.", "atoms_as_element_x_y_z_spin": ["Co 0.00 0.00 0.00 2.72", "O 2.12 0.00 0.00 0.05", "O -2.12 0.00 0.00 0.05", "O 0.00 0.00 -2.13 0.04", "O 0.00 0.00 2.13 0.04", "O 0.00 -2.13 0.00 0.04", "O 0.00 2.13 0.00 0.04"]}, "spin_on_all_atoms_by_element": {"HSE06": {"Co": 2.72, "Mg": 0.01, "O": 0.27}, "DD-PBE0": {"Co": 2.75, "Mg": 0.01, "O": 0.24}, "r²SCAN": {"Co": 2.66, "Mg": 0.01, "O": 0.33}, "PBEsol": {"Co": 2.55, "Mg": 0.02, "O": 0.42}}, "isotopes": {"⁵⁹Co": {"I": "7/2", "γ/2π_MHz/T": 10.077, "Q_barn": 0.42, "natural_abundance_percent": 100.0, "tests_on_radicals": {"with pure d spin": {"all_electron_a_in_HSE06_MHz": -307, "VASP's_error_percent": {"HSE06": 6, "r²SCAN": 34, "PBEsol": 7}}}}, "¹⁷O": {"I": "5/2", "γ/2π_MHz/T": -5.774, "Q_barn": -0.0256, "natural_abundance_percent": 0.038, "tests_on_radicals": {"with s-like spin": {"all_electron_a_in_HSE06_MHz": -275, "VASP's_error_percent": {"HSE06": 3, "r²SCAN": 15, "PBEsol": 6}}, "with pure p spin": {"all_electron_a_in_HSE06_MHz": -58.8, "VASP's_error_percent": {"HSE06": 5, "r²SCAN": 69, "PBEsol": 19}}, "VASP's_error_in_b_in_HSE06_percent": 2}}, "²⁵Mg": {"I": "5/2", "γ/2π_MHz/T": -2.608, "Q_barn": 0.199, "natural_abundance_percent": 10.0, "tests_on_radicals": {"with s-like spin": {"all_electron_a_in_HSE06_MHz": -177, "VASP's_error_percent": {"HSE06": 0, "r²SCAN": -6, "PBEsol": 0}}, "VASP's_error_in_b_in_HSE06_percent": 1}}}, "about_the_shells": "No symmetry was imposed on the runs. The approximate point group has those of the crystal's operations that keep the nearby atoms within 0.07 Å (0.2 Å in a flexible network, if its bonds match), and the main spins and their couplings within 15%, in HSE06 or on a mesh if one was run. Spins and tensors are averaged over it, since the supercell and its k-point often have less symmetry than the defect. Where they split like nuclei by more than that, the group found is too low. A shell is the nuclei of one element that lie about as far from the defect's middle and whose principal values match within about 5% of the largest, by symmetry or by chance. Its values are their mean, and its place, neighbours and axis are those of one of them. Only the defect's own atoms, those with the most spin and the most strongly coupled are given, and none that lies nearly as close to the defect's image in the next cell. The values are for one frozen structure, whose spin can be gathered on fewer atoms than ESR finds. A real centre that hops or tunnels between like distortions shows their average, and one on another of the host's sites may differ.", "approximate_point_group": "D2h", "shells": [{"nucleus": "⁵⁹Co", "count": 1, "role": "the defect's own and the one with the most spin in HSE06", "place_Å": "0.00 0.00 0.00", "neighbours": "6 O at 2.12 to 2.13 Å", "spin_on_each_atom": {"HSE06": 2.72, "DD-PBE0": 2.752, "r²SCAN": 2.657, "PBEsol": 2.553}, "spin_in_its_sphere_in_HSE06": {"s": 0.006, "p": 0.009, "d": 2.695}, "isotropic_a_MHz": {"HSE06": -169, "DD-PBE0": -178, "r²SCAN": -146, "PBEsol": -140}, "core's_part_of_a_in_HSE06_MHz": -233, "axial_b_MHz": {"HSE06": -32.6, "DD-PBE0": -31.4, "r²SCAN": -30.9, "PBEsol": -20.2}, "principal_values_in_HSE06_MHz": [-234, -151, -121], "axis_of_b_in_HSE06": "0.00 0.71 0.71", "quadrupole_coupling_eQVzz/h_MHz": {"HSE06": -118, "DD-PBE0": -114, "r²SCAN": -111, "PBEsol": -70.7}, "η_in_HSE06": 0.43}, {"nucleus": "¹⁷O", "count": 4, "place_Å": "0.00 -2.13 0.00", "from_the_nearest_atom_with_the_most_spin_Å": 2.13, "neighbours": "5 Mg at 2.08 to 2.10 Å and 1 Co at 2.13 Å", "spin_on_each_atom": {"HSE06": 0.042, "DD-PBE0": 0.038, "r²SCAN": 0.05, "PBEsol": 0.066}, "spin_in_its_sphere_in_HSE06": {"s": 0.004, "p": 0.034}, "isotropic_a_MHz": {"HSE06": -11.9, "DD-PBE0": -11.6, "r²SCAN": -13.5, "PBEsol": -12.7}, "core's_part_of_a_in_HSE06_MHz": 1.83, "axial_b_MHz": {"HSE06": -2.78, "DD-PBE0": -2.63, "r²SCAN": -3.09, "PBEsol": -3.32}, "principal_values_in_HSE06_MHz": [-17.4, -9.59, -8.56], "axis_of_b_in_HSE06": "0.00 1.00 -0.06", "quadrupole_coupling_eQVzz/h_MHz": {"HSE06": -1.14, "DD-PBE0": -1.07, "r²SCAN": -1.23, "PBEsol": -1.43}, "η_in_HSE06": 0.22}, {"nucleus": "¹⁷O", "count": 2, "place_Å": "2.12 0.00 0.00", "from_the_nearest_atom_with_the_most_spin_Å": 2.12, "neighbours": "5 Mg at 2.09 to 2.10 Å and 1 Co at 2.12 Å", "spin_on_each_atom": {"HSE06": 0.047, "DD-PBE0": 0.042, "r²SCAN": 0.058, "PBEsol": 0.067}, "spin_in_its_sphere_in_HSE06": {"s": 0.004, "p": 0.037}, "isotropic_a_MHz": {"HSE06": -11.3, "DD-PBE0": -11.0, "r²SCAN": -13.2, "PBEsol": -12.7}, "core's_part_of_a_in_HSE06_MHz": 2.04, "axial_b_MHz": {"HSE06": -2.5, "DD-PBE0": -2.36, "r²SCAN": -2.84, "PBEsol": -3.26}, "principal_values_in_HSE06_MHz": [-16.3, -9.95, -7.55], "axis_of_b_in_HSE06": "1.00 0.00 0.00", "quadrupole_coupling_eQVzz/h_MHz": {"HSE06": -1.11, "DD-PBE0": -1.04, "r²SCAN": -1.21, "PBEsol": -1.45}, "η_in_HSE06": 0.54}, {"nucleus": "²⁵Mg", "count": 6, "place_Å": "0.00 0.00 -4.21", "from_the_nearest_atom_with_the_most_spin_Å": 4.21, "neighbours": "6 O at 2.09 to 2.10 Å", "spin_on_each_atom": {"HSE06": 0.003, "DD-PBE0": 0.003, "r²SCAN": 0.004, "PBEsol": 0.005}, "spin_in_its_sphere_in_HSE06": {"s": 0.001, "p": 0.001}, "isotropic_a_MHz": {"HSE06": -0.55, "DD-PBE0": -0.49, "r²SCAN": -0.63, "PBEsol": -0.84}, "axial_b_MHz": {"HSE06": -0.11, "DD-PBE0": -0.1, "r²SCAN": -0.12, "PBEsol": -0.13}, "principal_values_in_HSE06_MHz": [-0.76, -0.44, -0.44], "axis_of_b_in_HSE06": "0.00 0.01 1.00", "quadrupole_coupling_eQVzz/h_MHz": {"HSE06": -0.3, "DD-PBE0": -0.31, "r²SCAN": -0.28, "PBEsol": -0.2}}], "agreement_between_methods": {"about": "Each is against HSE06. The overlap is 1 − Σ|s − s′|/Σ(|s| + |s′|) over all atoms, and is 1 where their spins are the same. The counts and the mean are over the shells above that have a principal value of 5 MHz or more in HSE06, and the mean is of the changes' sizes, in the principal value whose axis lies nearest to that of HSE06's largest.", "DD-PBE0": {"overlap_of_the_atoms'_spins": 0.99, "shells_with_the_same_sign_of_a": "3 of 3", "same_strongest_shell": true, "mean_change_in_the_largest_principal_value_percent": 3}, "r²SCAN": {"overlap_of_the_atoms'_spins": 0.98, "shells_with_the_same_sign_of_a": "3 of 3", "same_strongest_shell": true, "mean_change_in_the_largest_principal_value_percent": 13}, "PBEsol": {"overlap_of_the_atoms'_spins": 0.94, "shells_with_the_same_sign_of_a": "3 of 3", "same_strongest_shell": true, "mean_change_in_the_largest_principal_value_percent": 18}}, "host_crystal": {"space_group": "Fm-3m", "primitive_cell_Å": ["2.1019 -2.1019 0.0000", "-2.1019 0.0000 -2.1019", "2.1019 2.1019 0.0000"], "supercell_matrix": [[1, 4, 5], [-1, -2, 3], [3, -2, -1]], "nearest_image_Å": 12.6}, "run_times": ["a rough start in PBEsol or PBEsol+U, an HSE06 relaxation, and the couplings in HSE06 and then in the three other methods, in VASP (160 atoms): 14,593 s on 16 vCPUs (AMD EPYC)."]}